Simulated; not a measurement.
{"property": "hyperfine couplings of a paramagnetic defect, as ESR and ENDOR would see them", "host": "rutile SnO₂", "formula": "SnO2", "defect": "Re on a site of Sn", "symbol": "Re_Sn", "charge": 1, "spin_S": "1", "method": "Every coupling is calculated by DFT, and not measured, in the plane-wave PAW program VASP 6.6.1 (a patched build), with the tensors as in Szász, Hornos, Marsman and Gali (Phys. Rev. B 88, 075202). Each is under its method's name: the screened hybrid HSE06; DD-PBE0, an unscreened hybrid with a share of 1/ε∞ = 0.243 of exact exchange (with ε∞ from r²SCAN in our DFT code); the meta-GGA r²SCAN; or the GGA PBEsol. With less exact exchange a trapped carrier tends to spread further. The cell has 120 sites, on r²SCAN's lattice from our DFT code, with one mean-value k-point, a cutoff of 400 eV and the PAW files O, Re_pv and Sn_d_GW. The starting structure and the spin came from an earlier search over sites, shapes and spins, in r²SCAN and HSE06 in our DFT code. HSE06 relaxed it at that spin, aiming at forces under 0.05 eV/Å. Each method was then made self-consistent at that one structure and spin, from HSE06's orbitals. To show the one k-point's error, which is probably smaller in the hybrids, PBEsol was also run on a 2×2×2 Monkhorst–Pack mesh. The contact term includes VASP's perturbative term for the core's polarisation at O and Re, which VASP finds with a GGA's potential in every method. It leaves out the frozen core's polarisation at Sn. No quadrupole coupling is given for Re, as the field gradient there depends too much on the PAW file or on spin–orbit coupling. No zero-field splitting is given, since this method can't give one for spins on heavier atoms or on separate anions. The calculation is scalar-relativistic, with no spin–orbit coupling, and so has no g shift and no orbital term. It has no vibrations either. Nuclear spins, moments and abundances are from EasySpin's table, after Stone (IAEA INDC(NDS)-0658 and 0650).", "lab_check": "For transition-metal guests' own nuclei, the method missed its check against 28 measured couplings: HSE06's median error in a coupling's size was 39%, with 8 within 30%. DD-PBE0's was 39%, r²SCAN's 51% and PBEsol's 48%. Even the 16 d³ and d⁵ ions of V to Fe, which have little orbital moment, were all too small in size in HSE06, by 30 to 57%. The 5 d⁷ and d⁸ ions of Co, Ni and Cu, whose orbital term is left out, were all too large, by 15 to 216%. For nuclei other than transition-metal guests' own, the method passed its check against 73 measured couplings of 45 centres: HSE06's median error in a coupling's size was 7%, with 65 within 30%. DD-PBE0's was 7%, r²SCAN's 10% and PBEsol's 19%. HSE06's median error in 16 measured quadrupole couplings' sizes was 8%, and 58 of 71 centres had the point group of their source's model. Signs weren't checked, and many of the measured values were read from abstracts or from others' tables. Another 8 measured centres have no finished calculation.", "known_error": "In tests in HSE06 on a few centres, the largest coupling of the atom with the most spin changed by up to 7% in a cell twice as large (5 centres, in SiC, AlN, Si₃N₄ and HfO₂), by up to 3% with a higher cutoff and finer grids (9 centres), and by under 1% when relaxed further (10). In the first two of those tests, weaker couplings changed by up to 11% and 6%. All of those were at the Γ point. For five more centres in smaller cells of InGaZnO₄, In₂O₃ and ZnO, three of them at a mean-value point, the higher cutoff and finer grids changed none by over 4%. In narrower gaps the spin reaches further, and the errors are larger: for Se⁺ in Si, in PBEsol, 512 sites on a mesh changed the nearest Si's coupling by about 20%, and a weaker one by over a factor of two. Each PAW file was tested on a few small radicals or free ions, against all-electron X2C in PySCF in the same functional, with the coupling's operator by our own code. Each isotope below has VASP's error in a for the worst test with s-like spin, and for the worst with pure p or d spin, whose a comes from polarisation alone, where there was such a test. Those errors are percentages of the all-electron HSE06 value, and a positive one lies on the side away from zero. With p or d spin, much of r²SCAN's and PBEsol's difference from HSE06 in a is this error in the core's treatment, so b and the atoms' spins compare the functionals more fairly. The field gradients weren't tested in that way. Quadrupole couplings of B, Zn, Ga, Ge and In may be somewhat off. Searching 47 defects again, with three times the random moves, found a state that was over 0.1 eV lower at 5 of their 154 stable charges (3%), all in oxides.", "definitions": "Couplings are for H = S·A·I, with the state's whole spin S, and include the sign of the isotope's magnetic moment. The isotropic part a is the contact term. The axial part b is half of the dipolar principal value of largest size, so an axial tensor has a + 2b along its axis and a − b across it. At g = 2, 28.0 MHz splits a line by 1 mT. Vzz is the electric field gradient's principal value of largest size, and η is |Vxx − Vyy|/|Vzz|. In the methods other than HSE06, b and Vzz are from the principal values whose axes lie nearest to HSE06's. An atom's spin is the net spin, in electrons, of all the space that is nearer to it than to any other atom, so a vacancy's is shared among its neighbours. The parts by angular momentum are those within its PAW sphere, which misses much of a diffuse orbital and can take in some of a neighbour's. Places are in Å from the defect's middle. They and the axes are in the Cartesian frame of the primitive cell below. A small v is a vacancy.", "notes": ["Another state, with S = 0, was relaxed too, and in HSE06 lies 0.10 eV above this one.", "Spin lies in the d shell of Re. Except in high-spin d⁵ and octahedral d³, the missing orbital term can change its couplings by up to a factor of three, or even their sign.", "No a is given for Re. ", "Re's b may be too large, through its PAW file."], "structure_in_HSE06": {"in_words": "One Re lies on a 6-fold site of Sn, with 6 O at 1.95 to 2.02 Å.", "atoms_as_element_x_y_z_spin": ["Re 0.00 0.00 0.00 1.51", "O 0.89 -0.89 1.49 0.04", "O -0.89 0.89 -1.49 0.04", "O 1.39 1.39 0.00 0.03", "O -1.39 -1.39 0.00 0.03", "O -0.91 0.91 1.56 0.10", "O 0.91 -0.91 -1.56 0.10"]}, "spin_on_all_atoms_by_element": {"HSE06": {"O": 0.42, "Re": 1.51, "Sn": 0.07}, "DD-PBE0": {"O": 0.42, "Re": 1.51, "Sn": 0.07}, "r²SCAN": {"O": 0.45, "Re": 1.47, "Sn": 0.08}, "PBEsol": {"O": 0.54, "Re": 1.36, "Sn": 0.1}, "PBEsol on the mesh": {"O": 0.53, "Re": 1.37, "Sn": 0.1}}, "isotopes": {"¹⁸⁷Re": {"I": "5/2", "γ/2π_MHz/T": 9.817, "Q_barn": 2.07, "natural_abundance_percent": 62.6, "tests_on_radicals": {"with pure d spin": {"all_electron_a_in_HSE06_MHz": -1908, "VASP's_error_percent": {"HSE06": -3, "r²SCAN": 2, "PBEsol": 18}}}}, "¹¹⁹Sn": {"I": "1/2", "γ/2π_MHz/T": -15.966, "natural_abundance_percent": 8.59, "tests_on_radicals": {"with s-like spin": {"all_electron_a_in_HSE06_MHz": -4108, "VASP's_error_percent": {"HSE06": -2, "r²SCAN": -3, "PBEsol": 4}}, "with pure p spin": {"all_electron_a_in_HSE06_MHz": -1134, "VASP's_error_percent": {"HSE06": -9, "r²SCAN": -22, "PBEsol": 8}}, "VASP's_error_in_b_in_HSE06_percent": 0}}, "¹⁷O": {"I": "5/2", "γ/2π_MHz/T": -5.774, "Q_barn": -0.0256, "natural_abundance_percent": 0.038, "tests_on_radicals": {"with s-like spin": {"all_electron_a_in_HSE06_MHz": -275, "VASP's_error_percent": {"HSE06": 3, "r²SCAN": 15, "PBEsol": 6}}, "with pure p spin": {"all_electron_a_in_HSE06_MHz": -58.8, "VASP's_error_percent": {"HSE06": 5, "r²SCAN": 69, "PBEsol": 19}}, "VASP's_error_in_b_in_HSE06_percent": 2}}}, "about_the_shells": "No symmetry was imposed on the runs. The approximate point group has those of the crystal's operations that keep the nearby atoms within 0.07 Å (0.2 Å in a flexible network, if its bonds match), and the main spins and their couplings within 15%, in HSE06 or on a mesh if one was run. Spins and tensors are averaged over it, since the supercell and its k-point often have less symmetry than the defect. Where they split like nuclei by more than that, the group found is too low. A shell is the nuclei of one element that lie about as far from the defect's middle and whose principal values match within about 5% of the largest, by symmetry or by chance. Its values are their mean, and its place, neighbours and axis are those of one of them. Only the defect's own atoms, those with the most spin and the most strongly coupled are given, and none that lies nearly as close to the defect's image in the next cell. The values are for one frozen structure, whose spin can be gathered on fewer atoms than ESR finds. A real centre that hops or tunnels between like distortions shows their average, and one on another of the host's sites may differ.", "approximate_point_group": "C2h", "shells": [{"nucleus": "¹⁸⁷Re", "count": 1, "role": "the defect's own and the one with the most spin in HSE06", "place_Å": "0.00 0.00 0.00", "neighbours": "6 O at 1.95 to 2.02 Å", "spin_on_each_atom": {"HSE06": 1.513, "DD-PBE0": 1.509, "r²SCAN": 1.466, "PBEsol": 1.361, "PBEsol on the mesh": 1.372}, "spin_in_its_sphere_in_HSE06": {"s": 0.019, "p": 0.014, "d": 1.569}, "axial_b_MHz": {"HSE06": 112, "DD-PBE0": 112, "r²SCAN": 98.0, "PBEsol": 98.5, "PBEsol on the mesh": 98.9}, "axis_of_b_in_HSE06": "-0.38 0.38 0.84"}, {"nucleus": "¹¹⁹Sn", "count": 2, "place_Å": "-0.02 0.02 3.21", "from_the_nearest_atom_with_the_most_spin_Å": 3.21, "neighbours": "6 O at 2.05 to 2.14 Å", "spin_on_each_atom": {"HSE06": 0.018, "DD-PBE0": 0.018, "r²SCAN": 0.02, "PBEsol": 0.024, "PBEsol on the mesh": 0.025}, "spin_in_its_sphere_in_HSE06": {"s": 0.017, "p": 0.009, "d": 0.002, "f": 0.001}, "isotropic_a_MHz": {"HSE06": -398, "DD-PBE0": -401, "r²SCAN": -503, "PBEsol": -589, "PBEsol on the mesh": -622}, "axial_b_MHz": {"HSE06": -8.84, "DD-PBE0": -8.88, "r²SCAN": -8.6, "PBEsol": -9.68, "PBEsol on the mesh": -9.28}, "principal_values_in_HSE06_MHz": [-416, -390, -389], "axis_of_b_in_HSE06": "-0.06 0.06 1.00"}, {"nucleus": "¹¹⁹Sn", "count": 2, "place_Å": "2.40 -2.40 1.59", "from_the_nearest_atom_with_the_most_spin_Å": 3.74, "neighbours": "6 O at 2.05 to 2.14 Å", "spin_on_each_atom": {"HSE06": 0.004, "DD-PBE0": 0.004, "r²SCAN": 0.005, "PBEsol": 0.006, "PBEsol on the mesh": 0.005}, "spin_in_its_sphere_in_HSE06": {"s": 0.003, "p": 0.003, "d": 0.002}, "isotropic_a_MHz": {"HSE06": -69.8, "DD-PBE0": -70.3, "r²SCAN": -90.0, "PBEsol": -105, "PBEsol on the mesh": -93.5}, "axial_b_MHz": {"HSE06": -3.09, "DD-PBE0": -3.11, "r²SCAN": -3.14, "PBEsol": -3.35, "PBEsol on the mesh": -3.29}, "principal_values_in_HSE06_MHz": [-76.0, -66.9, -66.5], "axis_of_b_in_HSE06": "0.70 -0.70 0.17"}, {"nucleus": "¹¹⁹Sn", "count": 4, "place_Å": "2.38 2.38 -1.61", "from_the_nearest_atom_with_the_most_spin_Å": 3.73, "neighbours": "6 O at 2.05 to 2.14 Å", "spin_on_each_atom": {"HSE06": 0.004, "DD-PBE0": 0.004, "r²SCAN": 0.005, "PBEsol": 0.007, "PBEsol on the mesh": 0.007}, "spin_in_its_sphere_in_HSE06": {"s": 0.003, "p": 0.002, "d": 0.001}, "isotropic_a_MHz": {"HSE06": -57.4, "DD-PBE0": -57.9, "r²SCAN": -89.4, "PBEsol": -131, "PBEsol on the mesh": -128}, "axial_b_MHz": {"HSE06": -3.11, "DD-PBE0": -3.13, "r²SCAN": -3.45, "PBEsol": -3.87, "PBEsol on the mesh": -3.98}, "principal_values_in_HSE06_MHz": [-63.6, -54.3, -54.2], "axis_of_b_in_HSE06": "0.48 0.64 -0.60"}, {"nucleus": "¹¹⁹Sn", "count": 2, "place_Å": "-2.39 2.39 1.60", "from_the_nearest_atom_with_the_most_spin_Å": 3.74, "neighbours": "6 O at 2.06 to 2.09 Å", "spin_on_each_atom": {"HSE06": 0.003, "DD-PBE0": 0.003, "r²SCAN": 0.003, "PBEsol": 0.004, "PBEsol on the mesh": 0.004}, "spin_in_its_sphere_in_HSE06": {"s": 0.002, "p": 0.001, "d": 0.001}, "isotropic_a_MHz": {"HSE06": -49.3, "DD-PBE0": -49.7, "r²SCAN": -60.8, "PBEsol": -71.1, "PBEsol on the mesh": -60.8}, "axial_b_MHz": {"HSE06": -1.75, "DD-PBE0": -1.77, "r²SCAN": -1.75, "PBEsol": -1.8, "PBEsol on the mesh": -1.72}, "principal_values_in_HSE06_MHz": [-52.8, -47.7, -47.3], "axis_of_b_in_HSE06": "-0.69 0.69 0.24"}, {"nucleus": "¹⁷O", "count": 2, "place_Å": "-0.91 0.91 1.56", "from_the_nearest_atom_with_the_most_spin_Å": 2.02, "neighbours": "1 Re at 2.02 Å and 2 Sn at 2.08 to 2.09 Å", "spin_on_each_atom": {"HSE06": 0.096, "DD-PBE0": 0.096, "r²SCAN": 0.1, "PBEsol": 0.105, "PBEsol on the mesh": 0.106}, "spin_in_its_sphere_in_HSE06": {"s": 0.001, "p": 0.044}, "isotropic_a_MHz": {"HSE06": -2.14, "DD-PBE0": -2.14, "r²SCAN": -7.39, "PBEsol": -1.47, "PBEsol on the mesh": -1.27}, "core's_part_of_a_in_HSE06_MHz": 4.06, "axial_b_MHz": {"HSE06": -4.95, "DD-PBE0": -4.94, "r²SCAN": -4.59, "PBEsol": -4.76, "PBEsol on the mesh": -4.93}, "principal_values_in_HSE06_MHz": [-12.0, 5.45, 0.17], "axis_of_b_in_HSE06": "0.71 0.71 0.00", "quadrupole_coupling_eQVzz/h_MHz": {"HSE06": 6.25, "DD-PBE0": 6.23, "r²SCAN": 5.9, "PBEsol": 5.72, "PBEsol on the mesh": 5.75}, "η_in_HSE06": 0.11}, {"nucleus": "¹⁷O", "count": 2, "place_Å": "1.39 1.39 0.00", "from_the_nearest_atom_with_the_most_spin_Å": 1.96, "neighbours": "1 Re at 1.96 Å and 2 Sn at 2.14 Å", "spin_on_each_atom": {"HSE06": 0.034, "DD-PBE0": 0.035, "r²SCAN": 0.032, "PBEsol": 0.033, "PBEsol on the mesh": 0.034}, "spin_in_its_sphere_in_HSE06": {"s": -0.001, "p": 0.002}, "isotropic_a_MHz": {"HSE06": 1.77, "DD-PBE0": 1.74, "r²SCAN": -0.91, "PBEsol": 2.02, "PBEsol on the mesh": 2.26}, "core's_part_of_a_in_HSE06_MHz": 0.37, "axial_b_MHz": {"HSE06": -3.28, "DD-PBE0": -3.25, "r²SCAN": -2.82, "PBEsol": -2.39, "PBEsol on the mesh": -2.41}, "principal_values_in_HSE06_MHz": [6.65, -4.78, 3.45], "axis_of_b_in_HSE06": "-0.42 0.42 0.81", "quadrupole_coupling_eQVzz/h_MHz": {"HSE06": 4.39, "DD-PBE0": 4.36, "r²SCAN": 3.97, "PBEsol": 3.81, "PBEsol on the mesh": 3.82}, "η_in_HSE06": 0.39}, {"nucleus": "¹⁷O", "count": 4, "place_Å": "1.45 1.45 3.19", "from_the_nearest_atom_with_the_most_spin_Å": 3.79, "neighbours": "3 Sn at 2.05 to 2.08 Å", "spin_on_each_atom": {"HSE06": 0.009, "DD-PBE0": 0.009, "r²SCAN": 0.01, "PBEsol": 0.014, "PBEsol on the mesh": 0.014}, "spin_in_its_sphere_in_HSE06": {"s": 0.001, "p": 0.007}, "isotropic_a_MHz": {"HSE06": -4.24, "DD-PBE0": -4.25, "r²SCAN": -5.28, "PBEsol": -6.7, "PBEsol on the mesh": -6.8}, "core's_part_of_a_in_HSE06_MHz": 0.52, "axial_b_MHz": {"HSE06": -0.62, "DD-PBE0": -0.62, "r²SCAN": -0.68, "PBEsol": -0.83, "PBEsol on the mesh": -0.81}, "principal_values_in_HSE06_MHz": [-5.47, -3.93, -3.31], "axis_of_b_in_HSE06": "0.67 0.65 0.34", "quadrupole_coupling_eQVzz/h_MHz": {"HSE06": 6.72, "DD-PBE0": 6.71, "r²SCAN": 6.45, "PBEsol": 6.6, "PBEsol on the mesh": 6.55}, "η_in_HSE06": 0.16}], "agreement_between_methods": {"about": "Each is against HSE06. The overlap is 1 − Σ|s − s′|/Σ(|s| + |s′|) over all atoms, and is 1 where their spins are the same. The counts and the mean are over the shells above that have a principal value of 5 MHz or more in HSE06, and the mean is of the changes' sizes, in the principal value whose axis lies nearest to that of HSE06's largest. DD-PBE0 has nearly HSE06's share of exact exchange in this host, so their agreement is little test.", "DD-PBE0": {"overlap_of_the_atoms'_spins": 1.0, "shells_with_the_same_sign_of_a": "7 of 7", "same_strongest_shell": true, "mean_change_in_the_largest_principal_value_percent": 1}, "r²SCAN": {"overlap_of_the_atoms'_spins": 0.97, "shells_with_the_same_sign_of_a": "6 of 7", "same_strongest_shell": true, "mean_change_in_the_largest_principal_value_percent": 32}, "PBEsol": {"overlap_of_the_atoms'_spins": 0.92, "shells_with_the_same_sign_of_a": "7 of 7", "same_strongest_shell": true, "mean_change_in_the_largest_principal_value_percent": 46}}, "host_crystal": {"space_group": "P4_2/mnm", "primitive_cell_Å": ["0.0000 0.0000 3.2007", "4.7596 0.0000 0.0000", "0.0000 4.7596 0.0000"], "supercell_matrix": [[-2, 2, -1], [2, -1, -2], [-2, -2, 1]], "nearest_image_Å": 12.4}, "run_times": ["a rough start in PBEsol or PBEsol+U, an HSE06 relaxation, and the couplings in HSE06 and then in the three other methods, and in PBEsol on a mesh, in VASP (120 atoms): 27,886 s on 16 vCPUs (Intel Xeon).", "a rough start in PBEsol or PBEsol+U and an HSE06 relaxation of the other state, in VASP (120 atoms): 18,254 s on 16 vCPUs (Intel Xeon)."]}